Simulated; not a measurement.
{"formula": "VCrFe2", "space_group": "Cmm2", "property": "magnetic ground state among collinear orders", "method": {"name": "r²SCAN", "program": "dft", "known_error": "On metals of V to Ni other than oxides and halides in our tests, it told rightly whether a magnet has a net moment or is an antiferromagnet in 82 of 96, made strong magnets' net moments 14% too large on average, and gave moments to 13 of 22 that have no magnetic order. Its competing phases and elements may have used any of our builds. Put on one zero, their energies agreed within 0.13 meV per atom in nine of ten, but about one magnetic run in fifty ended in another state."}, "notes": ["The moments are spins alone, and a site's is that within a sphere whose radius is about 0.4 of its atom's shortest bond.", "A label such as Fe1 counts that element's sites, in the structure's order.", "r²SCAN puts the magnetic metals Cr, Fe and Co too low in energy beside many of their compounds, so one that has been made can seem unstable, most of all where that element is among its competing phases.", "Plain r²SCAN's moments in the antiferromagnetic metals that we tested were about right where the measured ones are large, but 1 to 2 μB too high where those are about 2 μB or less. Plain r²SCAN also gives moments, small or large, to many metals that have no magnetic order."], "caution": "Some of these results are doubtful; see the notes after them.", "values": {"magnetic_order": "antiferromagnetic", "kind_of_order_is_decided_in_this_method": true, "net_moment_μB_per_formula_unit": 0.0, "site_moments_μB": {"V": [0.39, -0.39], "Cr": [0.44, -0.44], "Fe1": [2.51, -2.51], "Fe2": [2.48, -2.48]}, "list_of_orders": [{"order": "the ground state's order (spins opposed in none of the Fe1–Fe2 pairs at 2.46 Å, all of the Cr–Fe1 pairs at 2.46 Å, none of the V–V pairs at 2.48 Å, none of the Cr–Cr pairs at 2.48 Å and all of the Cr–V pairs at 2.51 Å)", "energy_meV_per_magnetic_atom": -17.3}, {"order": "parallel spins on Fe1 and Fe2 with V and Cr opposed (0.3 μB on Cr)", "energy_meV_per_magnetic_atom": 0}, {"order": "spins opposed in all of the Fe1–Fe2 pairs at 2.46 Å and none of the V–V pairs at 2.48 Å (0.2 μB on V and 0.1 μB on Cr)", "energy_meV_per_magnetic_atom": 158}]}, "structure": {"cell": {"a": 2.904, "b": 3.997, "c": 8.118}, "sites": [["V", "2a", 0, 0, 0], ["Cr", "2b", 0, 0.5, 0.2545], ["Fe", "2a", 0, 0, 0.4995], ["Fe", "2b", 0, 0.5, 0.744]], "relaxed_in": "r²SCAN", "starting_structure": "a calculated one from the Alexandria database"}, "ground_state": {"method": "r²SCAN", "program": "dft", "energy_above_hull_meV_per_atom": 159}, "notes_on_the_results": {"notes": ["By their coarse meshes of k-points, the list's energies can be several meV off.", "Spins are parallel out to 6.24 Å, and opposed in half of the Fe1–Fe2 pairs at 6.31 Å and in 1/3 at 6.45 Å. The spins form (001) layers 2.0 to 6.1 Å apart, two up and two down.", "This is the lowest state found from 25 collinear starts. The list's distances and energies, per Fe, are from rougher runs with fewer k-points, on the structure relaxed from parallel spins. With the two compared states relaxed and with the full k-points, this state lies 19.2 meV per Fe below the state whose large Fe spins are parallel. The list leaves out further states, from +160 up."]}}